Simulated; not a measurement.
{"material": "amorphous SiO₂/largely crystalline HfO₂ with an oxide layer of 50% Ca and 50% Sn", "family": "dipole layers between amorphous silica and largely crystalline hafnia", "design": {"dopant": "Sn", "codopant": "Ca", "share": 50}, "added_cations_1e14_per_cm2": {"Ca": 3.63, "Sn": 3.63}, "method": "Learned potentials made this structure. NEP89 quenched the two films, and PET-MAD relaxed them, and then, with every mass set to 25 u, melted the middle of the stack at 5000 K, held it at 3200 K for 4.5 ps, cooled it to 1400 K in 9 ps and then to 100 K, and relaxed it. r²SCAN at 500 eV (PAW, Γ point, dipole correction) then relaxed it for up to 12 steps, towards 0.12 eV/Å. Atoms tagged 0 stayed where the potentials put them, and those tagged 2 moved as one body. The undoped stacks' and crystalline oxides' values were calculated beforehand in the DFT code, with the same PAW files. A threshold shift is the vacuum step of a blank, which is the same stack with a layer of HfO₂, less this stack's.", "check_against_measurements": "This method missed its check: for six elements, differences between mean shifts were 0.32 V off, where 0.25 was allowed and predicting no change gives 0.44. That supports a large change's direction, and not its size. The other quantities are unchecked. No measured shift was compared for Ca. No measured shift was compared for Sn.", "limits": "There is no silicon channel, gate metal or fixed charge, and the layer was put at the interface by hand. The potentials have no explicit long-range electrostatics. PET-MAD's energies favour large dipoles more than r²SCAN's do, so it probably exaggerates differences between layers. The slab's free faces can set its gap. The melt's height is fixed by an assumed volume for each oxide, which the added thickness mostly repeats.", "note": "This is one small glass. Its step scatters from glass to glass by 0.6 to 1.2 V, depending on the layer, so only the mean of many is a prediction. A state's shares are as the DFT code divides it among the atoms, and another division would give other shares.", "zero_of_the_shifts": "The blank only adds HfO₂ to HfO₂, which should shift nothing, yet its vacuum step lies 0.26 ± 0.05 V from that of the stack with no layer, for an unknown cause. So the zero of these shifts is unsure by about that much, and those from the blank were mostly more negative than the measured ones.", "threshold_shift_of_all_cells_V": {"mean": -0.522, "standard_error": 0.074, "cells": 123, "mean_from_the_stack_with_no_layer": -0.273}, "r2SCAN": {"vacuum_step_hafnia_less_silica_eV": -1.813, "slab_gap_eV": 3.274, "highest_filled_state_shares": {"Si": 0.0, "O": 0.94, "Hf": 0.04, "Sn": 0.01, "Ca": 0.01}, "lowest_empty_state_shares": {"Si": 0.01, "O": 0.59, "Hf": 0.08, "Sn": 0.27, "Ca": 0.05}, "threshold_shift_V": -0.279, "largest_force_left_eV_per_angstrom": 0.083, "dopants": {"Ca": {"effective_coordination_number": 4.65, "oxygen_bond_angstrom": 2.343, "share_of_its_oxygens_on_Si": 0.21, "share_of_its_oxygens_on_Hf": 0.63}, "Sn": {"effective_coordination_number": 5.05, "oxygen_bond_angstrom": 2.032, "share_of_its_oxygens_on_Si": 0.31, "share_of_its_oxygens_on_Hf": 0.5}}, "Si_O_Si_bridges": 45, "oxygens_on_one_Si": 6, "O_O_bonds": 0}, "structure_from_the_learned_potentials": {"cell_angstrom": [10.5, 10.5, 29.0], "elements": "Si O Si Si Si O O O O Si O O Si O O O O O Si O O Si O O Si Si O Si O Si O O O O Si O O Si O Si O O O Si Si O Si Si Si O Si O O O Si O O O O O O O O Si O O O O O Si O O O Hf Hf Hf Hf Hf Hf O Hf O Hf O O O O O Hf Hf O O O O Hf O O O Hf O O O O O Hf O O O O Hf Hf Hf Hf O O O O O O O O Hf O Hf O O O Hf O O O O Hf O O O O Hf O Hf O O Hf O O O O O O Sn O O Ca O Sn Sn Ca O O O O Ca Sn Ca", "tags": "11110110001110111110001100100110001001000111100100111100011001000011011112122121111121212221122221111212121121221211221111211221112211222222122211111111111111111111", "positions_angstrom": [[9.35, 8.882, 11.818], [8.412, 10.176, 12.062], [5.88, 6.397, 11.12], [2.259, 7.207, 9.504], [8.864, 7.868, 6.383], [9.771, 1.961, 12.063], [1.409, 5.937, 10.065], [5.533, 2.681, 6.721], [7.373, 4.471, 6.081], [2.384, 2.802, 8.936], [4.654, 6.325, 12.274], [9.09, 3.745, 10.369], [4.054, 4.878, 12.715], [10.433, 10.126, 8.611], [4.688, 10.158, 10.574], [8.657, 1.09, 9.823], [8.902, 8.231, 10.398], [3.039, 1.514, 9.653], [7.838, 7.467, 9.441], [9.747, 3.645, 5.432], [7.304, 3.575, 8.525], [9.928, 2.061, 5.812], [3.469, 4.737, 14.236], [0.386, 9.383, 11.742], [4.35, 5.27, 8.84], [6.373, 3.944, 7.231], [2.48, 8.201, 10.737], [0.784, 9.171, 7.599], [3.167, 4.187, 8.721], [1.505, 4.566, 10.906], [0.394, 4.461, 12.054], [6.188, 0.344, 5.702], [8.029, 0.079, 7.547], [1.421, 7.861, 8.285], [9.559, 3.56, 11.917], [2.064, 2.247, 7.473], [4.922, 0.519, 8.054], [5.657, 2.316, 11.807], [10.311, 8.581, 6.462], [8.949, 4.845, 6.213], [3.718, 6.763, 8.92], [1.671, 7.634, 13.252], [7.178, 6.221, 12.007], [8.532, 4.475, 9.073], [4.537, 0.911, 9.582], [1.906, 10.106, 6.916], [2.13, 1.106, 6.339], [8.516, 1.144, 11.435], [5.07, 1.144, 6.554], [5.334, 5.141, 7.572], [4.478, 10.097, 12.209], [5.428, 9.083, 12.932], [5.374, 2.174, 10.216], [8.077, 5.898, 9.589], [7.746, 10.481, 5.941], [3.649, 1.097, 5.756], [9.071, 6.394, 5.708], [5.318, 5.168, 10.156], [5.207, 3.667, 12.614], [9.815, 1.931, 7.441], [0.899, 1.515, 5.341], [4.76, 1.211, 12.647], [9.45, 4.824, 7.77], [9.256, 0.728, 8.38], [8.181, 7.773, 7.868], [7.981, 8.925, 5.502], [2.923, 4.401, 11.657], [7.209, 1.954, 11.951], [8.751, 1.072, 5.224], [1.846, 8.766, 12.13], [6.306, 7.609, 10.043], [1.209, 3.296, 9.918], [1.898, 8.974, 19.9], [7.057, 9.17, 23.347], [5.308, 7.552, 18.365], [8.807, 6.586, 22.248], [5.305, 1.334, 22.245], [3.542, 4.801, 19.65], [5.305, 6.583, 22.249], [0.171, 8.723, 18.172], [7.076, 5.002, 19.741], [5.286, 9.024, 19.759], [8.878, 2.254, 18.343], [4.478, 0.057, 15.415], [1.804, 10.465, 23.716], [8.732, 6.346, 20.078], [0.06, 5.177, 21.768], [3.073, 3.852, 17.685], [0.056, 9.172, 23.347], [1.805, 6.584, 22.252], [0.053, 10.426, 21.763], [3.418, 0.9, 18.136], [8.833, 1.108, 20.101], [3.554, 10.421, 21.761], [0.056, 3.92, 23.349], [7.057, 2.447, 21.957], [1.804, 2.77, 23.773], [5.399, 6.377, 20.095], [8.888, 7.663, 18.207], [8.699, 3.755, 19.727], [1.799, 6.251, 20.109], [8.807, 8.021, 23.774], [1.768, 1.051, 20.058], [5.305, 10.462, 23.718], [7.03, 10.244, 19.556], [0.057, 7.703, 21.957], [3.487, 8.785, 17.845], [9.412, 7.451, 16.27], [8.804, 10.463, 23.722], [3.583, 10.164, 19.705], [8.807, 1.335, 22.247], [3.556, 9.17, 23.346], [0.092, 10.158, 19.649], [1.806, 8.024, 23.776], [5.311, 1.012, 20.099], [5.096, 6.656, 16.286], [7.058, 10.42, 21.762], [3.555, 7.696, 21.96], [6.99, 8.68, 17.9], [7.048, 6.119, 18.007], [2.156, 1.705, 16.162], [2.846, 10.304, 16.374], [0.056, 2.454, 21.954], [1.76, 2.265, 18.208], [1.843, 3.689, 19.866], [7.057, 7.697, 21.958], [8.803, 5.212, 23.719], [1.772, 7.486, 18.447], [0.017, 1.005, 18.097], [0.027, 6.184, 18.283], [5.306, 2.77, 23.772], [3.552, 5.169, 21.766], [0.078, 4.816, 19.708], [5.386, 3.903, 19.4], [7.054, 5.171, 21.763], [3.555, 2.447, 21.958], [5.304, 5.212, 23.721], [3.555, 3.919, 23.349], [8.808, 2.771, 23.775], [1.803, 1.336, 22.244], [3.576, 6.265, 18.278], [5.306, 8.022, 23.772], [7.056, 3.918, 23.347], [1.806, 5.213, 23.728], [8.067, 3.766, 16.949], [0.105, 3.51, 18.005], [9.203, 7.934, 13.133], [7.236, 1.104, 18.043], [1.438, 9.189, 15.608], [8.56, 6.032, 13.373], [2.884, 9.946, 12.56], [5.159, 3.84, 16.13], [3.96, 2.237, 14.624], [8.765, 9.118, 19.71], [6.696, 5.088, 16.257], [0.56, 7.565, 14.94], [5.268, 2.215, 17.956], [7.246, 6.281, 14.832], [10.292, 5.798, 14.357], [8.563, 4.083, 13.053], [1.812, 6.406, 16.305], [10.131, 4.979, 16.372], [3.531, 5.316, 16.243], [5.926, 8.509, 14.893]]}, "structure_after_r2SCAN": {"cell_angstrom": [10.5, 10.5, 29.0], "elements": "Si O Si Si Si O O O O Si O O Si O O O O O Si O O Si O O Si Si O Si O Si O O O O Si O O Si O Si O O O Si Si O Si Si Si O Si O O O Si O O O O O O O O Si O O O O O Si O O O Hf Hf Hf Hf Hf Hf O Hf O Hf O O O O O Hf Hf O O O O Hf O O O Hf O O O O O Hf O O O O Hf Hf Hf Hf O O O O O O O O Hf O Hf O O O Hf O O O O Hf O O O O Hf O Hf O O Hf O O O O O O Sn O O Ca O Sn Sn Ca O O O O Ca Sn Ca", "tags": "11110110001110111110001100100110001001000111100100111100011001000011011112122121111121212221122221111212121121221211221111211221112211222222122211111111111111111111", "positions_angstrom": [[9.386, 8.926, 11.774], [8.447, 10.212, 12.047], [5.902, 6.418, 11.094], [2.268, 7.22, 9.493], [8.864, 7.868, 6.383], [9.786, 1.994, 12.074], [1.409, 5.966, 10.074], [5.533, 2.681, 6.721], [7.373, 4.471, 6.081], [2.384, 2.802, 8.936], [4.677, 6.356, 12.242], [9.097, 3.773, 10.373], [4.072, 4.91, 12.666], [10.433, 10.126, 8.611], [4.72, 10.181, 10.551], [8.676, 1.122, 9.819], [8.918, 8.251, 10.377], [3.046, 1.526, 9.667], [7.845, 7.479, 9.432], [9.747, 3.645, 5.432], [7.304, 3.575, 8.525], [9.928, 2.061, 5.812], [3.48, 4.78, 14.183], [0.42, 9.433, 11.698], [4.35, 5.27, 8.84], [6.373, 3.944, 7.231], [2.516, 8.241, 10.697], [0.784, 9.171, 7.599], [3.167, 4.187, 8.721], [1.516, 4.583, 10.888], [0.414, 4.481, 12.046], [6.188, 0.344, 5.702], [8.029, 0.079, 7.547], [1.421, 7.861, 8.285], [9.572, 3.593, 11.916], [2.064, 2.247, 7.473], [4.922, 0.519, 8.054], [5.681, 2.345, 11.768], [10.311, 8.581, 6.462], [8.949, 4.845, 6.213], [3.718, 6.763, 8.92], [1.721, 7.674, 13.191], [7.205, 6.227, 11.975], [8.53, 4.484, 9.068], [4.545, 0.931, 9.57], [1.906, 10.106, 6.916], [2.13, 1.106, 6.339], [8.538, 1.182, 11.426], [5.07, 1.144, 6.554], [5.334, 5.141, 7.572], [4.514, 10.124, 12.178], [5.468, 9.093, 12.864], [5.386, 2.203, 10.184], [8.074, 5.909, 9.579], [7.746, 10.481, 5.941], [3.649, 1.097, 5.756], [9.071, 6.394, 5.708], [5.332, 5.178, 10.147], [5.216, 3.688, 12.583], [9.815, 1.931, 7.441], [0.899, 1.515, 5.341], [4.803, 1.232, 12.613], [9.45, 4.824, 7.77], [9.256, 0.728, 8.38], [8.181, 7.773, 7.868], [7.981, 8.925, 5.502], [2.947, 4.42, 11.616], [7.232, 1.998, 11.931], [8.751, 1.072, 5.224], [1.882, 8.814, 12.078], [6.315, 7.632, 10.029], [1.21, 3.308, 9.914], [1.961, 9.054, 19.787], [7.119, 9.256, 23.235], [5.363, 7.631, 18.266], [8.869, 6.672, 22.136], [5.367, 1.42, 22.134], [3.585, 4.877, 19.553], [5.367, 6.67, 22.138], [0.218, 8.79, 18.092], [7.129, 5.084, 19.639], [5.347, 9.105, 19.657], [8.938, 2.327, 18.225], [4.548, 0.114, 15.326], [1.866, 10.551, 23.605], [8.785, 6.429, 19.972], [0.122, 5.263, 21.657], [3.104, 3.936, 17.582], [0.118, 9.259, 23.236], [1.867, 6.67, 22.141], [0.115, 10.513, 21.652], [3.49, 0.973, 18.032], [8.904, 1.199, 19.987], [3.616, 10.508, 21.65], [0.118, 4.006, 23.238], [7.119, 2.533, 21.846], [1.866, 2.857, 23.662], [5.47, 6.472, 19.992], [8.938, 7.738, 18.117], [8.744, 3.84, 19.597], [1.861, 6.326, 19.995], [8.869, 8.108, 23.663], [1.83, 1.13, 19.944], [5.367, 10.549, 23.607], [7.084, 10.318, 19.445], [0.119, 7.789, 21.846], [3.558, 8.852, 17.749], [9.474, 7.509, 16.185], [8.866, 10.549, 23.611], [3.645, 10.24, 19.603], [8.869, 1.421, 22.136], [3.618, 9.256, 23.234], [0.147, 10.239, 19.541], [1.868, 8.11, 23.664], [5.37, 1.098, 19.987], [5.144, 6.723, 16.187], [7.12, 10.506, 21.65], [3.617, 7.782, 21.849], [7.047, 8.761, 17.801], [7.108, 6.19, 17.9], [2.232, 1.763, 16.063], [2.925, 10.364, 16.279], [0.117, 2.541, 21.843], [1.816, 2.326, 18.092], [1.902, 3.759, 19.772], [7.119, 7.783, 21.847], [8.865, 5.299, 23.608], [1.827, 7.563, 18.334], [0.074, 1.068, 17.975], [0.084, 6.245, 18.184], [5.368, 2.857, 23.66], [3.614, 5.256, 21.654], [0.138, 4.881, 19.603], [5.438, 3.997, 19.286], [7.115, 5.257, 21.652], [3.617, 2.534, 21.847], [5.366, 5.298, 23.61], [3.616, 4.005, 23.238], [8.869, 2.857, 23.664], [1.865, 1.422, 22.132], [3.643, 6.333, 18.176], [5.368, 8.108, 23.661], [7.118, 4.005, 23.236], [1.868, 5.3, 23.617], [8.139, 3.832, 16.817], [0.166, 3.574, 17.909], [9.246, 7.98, 13.085], [7.294, 1.184, 17.94], [1.507, 9.229, 15.554], [8.608, 6.082, 13.322], [2.92, 9.986, 12.527], [5.218, 3.918, 16.047], [3.998, 2.312, 14.54], [8.817, 9.206, 19.611], [6.756, 5.152, 16.167], [0.61, 7.624, 14.867], [5.33, 2.291, 17.855], [7.296, 6.363, 14.764], [10.347, 5.857, 14.277], [8.587, 4.122, 13.06], [1.88, 6.484, 16.216], [10.198, 5.039, 16.281], [3.588, 5.387, 16.162], [5.999, 8.549, 14.816]]}, "run_times": ["melt and quench of 2 cells with the learned potential PET-MAD, 64 runs (164 atoms): 2,916 to 5,098 s each on 4 vCPUs (AMD EPYC, Intel Xeon).", "r²SCAN relaxation, 128 runs (164 atoms): 119 to 1,020 s each on 16 vCPUs (AMD EPYC, Intel Xeon).", "HSE06 single point, 2 runs (164 atoms): 821 to 843 s each on 16 vCPUs (Intel Xeon)."]}